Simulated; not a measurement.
{"material": "ZnO with Na on 16.7% of the cation sites and In on 16.7% of the cation sites, stress-free", "series": ["ZnO with 8 Na on cation sites and 8 X on cation sites, in a cell of 48 formula units, stress-free: the element X changes", "ZnO with n Na on cation sites and n In on cation sites, in a cell of 48 formula units, stress-free: the number n changes"], "method": "Plane-wave PAW DFT in our DFT code, with static nuclei, in a neutral periodic cell of 48 formula units, Zn32Na8In8O48. Structures were searched with the learned potential PET-MAD, which also proposed the steps, and relaxed on r²SCAN+rVV10's forces at the k-point (¼, ¼, ¼). Values in r²SCAN, PBEsol and LDA are each relaxed again in that functional, on its own lattice, and HSE06's are single points on the r²SCAN+rVV10 structures. Energies, gaps and charges are taken on four k-points that include Γ, after a search for lower electronic states, which also tries spin in the main method, and in the others if the gap is narrow. A gap is between the last filled and the first empty level there, a defect's included. The smooth cutoff is centred at 570 eV, or 510 eV in HSE06. The cell's size and c/a are free, and it keeps its hexagonal shape. The cations are in one fixed quasi-random arrangement. Coordinations are Hoppe's effective ones, with their weighted bond lengths. The dopants' and vacancies' sites aren't searched again in the reversed state, so it can differ in energy. Uniform reversal is a climbing elastic band on which the columns of atoms along c are held in step. The atoms are otherwise free. A barrier is its top over the starting state. That top wasn't tested for a second unstable direction, so a lower way may lie beside it. The polarisation is half the charge that a reversal moves along c, by Berry phases. Those phases, and the images' and the reversed state's energies, are at (¼, ¼, ¼). The steepest slope is the field along c at which the band's own path would run downhill throughout. Nothing is relaxed in a field, so it only estimates the intrinsic coercive field. Real films switch by nuclei and moving walls, at lower fields. The free path holds no atoms, and its barrier depends on the cell's size. It was searched with PET-MAD, on which its way between the saddles rests. The other methods have only the saddle that is highest in the main one.", "known_errors": ["The checks against measurements give mean differences, for r²SCAN+rVV10 unless another method is named. Our marks were set beforehand. A value's is in brackets, and changes between compositions or stresses have to be within 50% of their size, with 80% going the right way.", "The polarisation, against the remanent one of AlScN, AlBN, AlYN, AlGdN, GaScN and ZnMgO films: 7% off on 15 values (mark 10%); the changes are 37% off; 6 of 6 go the right way. This met our marks.", "The steepest slope of a uniform reversal's energy against its polarisation, in stress-free cells, against alloy films' coercive fields: 4.0 times as large on 9 values (mark 50%). This missed our marks. In clamped AlScN it's 6 times. Films switch by nuclei and moving walls.", "That slope's relative changes, against those of coercive fields: the changes are 39% off; 12 of 14 go the right way. This met our marks.", "Barriers have no measured values. Other dopants weren't checked, nor the effects of vacancies.", "VASP's r²SCAN+rVV10 differs by 1% on 6 barriers (of 228 meV per formula unit on average).", "In undoped crystals, on 24 barriers (of 409 meV per formula unit on average), the differences from the RPA are 3% for r²SCAN+rVV10, 4% for r²SCAN, 8% for PBEsol, 4% for LDA and 2% for HSE06.", "The free path is searched twice, the second time harder, and the lower sound one is kept. ", "Our DFT code warns that the Berry phases' mesh is coarse, but 2×2×4 k-points changed 7 polarisations by 0.2% at most.", "Another quasi-random arrangement of the dopants changed 12 uniform barriers by 4% on average, and 19 meV per formula unit at most."], "doubts": ["Some of these results are doubtful; see the notes after them."], "starting_state": {"r²SCAN+rVV10": {"a_A": 3.346, "c_A": 5.259, "c_over_a": 1.572, "mean_u": 0.3874, "least_and_most_buckling_of_a_column_A": [0.33, 0.72], "volume_per_cation_site_A3": 25.49, "by_element": {"Zn": {"coordination": 3.9, "bond_A": 1.969, "bader_charge_e": 1.28}, "Na": {"coordination": 4.0, "bond_A": 2.212, "bader_charge_e": 0.85}, "In": {"coordination": 4.0, "bond_A": 2.069, "bader_charge_e": 1.83}, "O": {"coordination": 3.7, "bond_A": 2.007, "bader_charge_e": -1.3}}}, "gap_eV": {"r²SCAN+rVV10": 0.44, "HSE06": 1.5}}, "uniform_reversal": {"by the layered hexagonal structure": {"motion": "Each buckled layer flattens, and buckles the other way.", "barrier_meV_per_formula_unit": {"r²SCAN+rVV10": 27.6, "r²SCAN": 37.4, "PBEsol": 45.2, "LDA": 39.0, "HSE06": 49.0}, "polarisation_uC_per_cm2": {"r²SCAN+rVV10": 74.3, "r²SCAN": 75.0}, "no_polarisation": {"PBEsol": "The gap falls under 0.15 eV on this route.", "LDA": "The gap falls under 0.15 eV on this route."}, "steepest_slope_as_a_field_there_and_back_MV_per_cm": {"r²SCAN+rVV10": [5.5, 5.4], "r²SCAN": [6.9, 6.7]}, "reversed_state's_energy_meV_per_formula_unit": {"r²SCAN+rVV10": -6.2, "r²SCAN": -5.8, "PBEsol": -4.8, "LDA": -5.6}, "r²SCAN+rVV10": {"anions'_mean_travel_against_the_cations_A": 1.167, "effective_charge_of_an_anion_over_that_travel_e": -2.03, "images": {"charge_switched_uC_per_cm2": [0.0, 5.5, 12.8, 22.1, 33.8, 48.6, 69.4, 94.5, 111.5, 125.0, 135.0, 142.6, 148.7], "energy_meV_per_formula_unit": [0.0, 2.3, 8.2, 16.2, 24.3, 28.0, 24.4, 20.9, 17.0, 10.4, 2.6, -3.7, -6.2], "largest_force_left_eV_per_A": 0.03}}, "top": {"r²SCAN+rVV10": {"a_A": 3.5, "c_A": 4.62, "c_over_a": 1.32, "mean_u": 0.4627, "least_and_most_buckling_of_a_column_A": [0.06, 0.21], "volume_per_cation_site_A3": 24.5, "by_element": {"Zn": {"coordination": 3.9, "bond_A": 2.002, "bader_charge_e": 1.29}, "Na": {"coordination": 4.6, "bond_A": 2.229, "bader_charge_e": 0.85}, "In": {"coordination": 4.6, "bond_A": 2.105, "bader_charge_e": 1.87}, "O": {"coordination": 4.0, "bond_A": 2.046, "bader_charge_e": -1.31}}}, "gap_eV": {"r²SCAN+rVV10": 0.7, "HSE06": 1.77}}}}, "lowest_free_path_found": {"search": "PET-MAD relaxed 10 paths, towards 1 reversed state. The one that was kept, by its r²SCAN+rVV10 top, began as the route by the layered hexagonal structure, taken as a moving front. It has 2 high summits in PET-MAD, of which r²SCAN+rVV10 refined 1.", "barrier_meV_per_formula_unit": {"r²SCAN+rVV10": 19.2, "HSE06": 43.2}, "r²SCAN+rVV10": {"barrier_eV_per_cell": 0.92, "barrier_over_the_lowest_uniform_one": 0.7, "columns_at_the_top": {"under a fifth of the way": 0, "on their way": 24, "over four fifths of the way": 0}}, "top": {"r²SCAN+rVV10": {"a_A": 3.521, "c_A": 4.543, "c_over_a": 1.29, "mean_u": 0.4835, "least_and_most_buckling_of_a_column_A": [-0.18, 0.21], "volume_per_cation_site_A3": 24.38, "by_element": {"Zn": {"coordination": 4.1, "bond_A": 2.014, "bader_charge_e": 1.29}, "Na": {"coordination": 4.8, "bond_A": 2.244, "bader_charge_e": 0.85}, "In": {"coordination": 4.8, "bond_A": 2.113, "bader_charge_e": 1.87}, "O": {"coordination": 4.2, "bond_A": 2.059, "bader_charge_e": -1.32}}}, "gap_eV": {"r²SCAN+rVV10": 0.69, "HSE06": 1.78}}}, "changes": {"from": "ZnO, stress-free", "the barrier to uniform reversal by the layered hexagonal structure, in meV per formula unit": {"r²SCAN+rVV10": -80.0, "r²SCAN": -81.4, "PBEsol": -76.5, "LDA": -85.4, "HSE06": -82.2, "methods_agree_on_the_sign": "yes"}, "the barrier on the lowest free path found, in meV per formula unit": {"r²SCAN+rVV10": -47.7, "HSE06": -12.5, "methods_agree_on_the_sign": "yes among these, but there is no value in r²SCAN, PBEsol and LDA"}, "the polarisation that reverses by the layered hexagonal structure, in μC/cm²": {"r²SCAN+rVV10": -11.1, "r²SCAN": -9.9, "methods_agree_on_the_sign": "yes among these, but there is no value in PBEsol and LDA"}}, "r²SCAN+rVV10_structure_at_the_top_by_the_layered_hexagonal_structure": {"cell_A": [[10.5, 0.0, 0.0], [0.0, 12.124, 0.0], [0.0, 0.0, 9.239]], "fractional_positions": {"Zn": "0.9968 0.0123 0.9855; 0.1641 0.2447 0.9898; 0.9998 0.1618 0.2392; 0.9887 0.0009 0.4766; 0.1617 0.2491 0.4728; 0.9985 0.1651 0.7226; 0.1673 0.4055 0.7307; 0.9931 0.6708 0.2359; 0.1695 0.9412 0.2269; 0.9958 0.4972 0.4950; 0.9868 0.6680 0.7277; 0.1640 0.9367 0.7355; 0.3349 0.1666 0.2374; 0.5066 0.4053 0.2391; 0.5055 0.2467 0.5040; 0.3338 0.4943 0.9896; 0.5049 0.7461 0.9616; 0.5008 0.9231 0.2174; 0.5200 0.7573 0.5031; 0.5013 0.9166 0.7459; 0.8372 0.2374 0.9767; 0.6614 0.1598 0.2314; 0.6669 0.9946 0.4775; 0.8288 0.2397 0.4878; 0.6731 0.1546 0.7318; 0.8311 0.4045 0.7343; 0.6624 0.4938 0.9619; 0.8311 0.9241 0.2141; 0.6723 0.5022 0.5039; 0.8273 0.7598 0.4859; 0.6817 0.6698 0.7488; 0.8338 0.9231 0.7492", "Na": "0.1635 0.4102 0.2239; 0.3365 0.0061 0.9781; 0.3432 0.0062 0.4789; 0.3253 0.1603 0.7197; 0.5023 0.4237 0.7246; 0.3379 0.6702 0.7311; 0.6633 0.0000 0.9816; 0.8332 0.7578 0.9778", "In": "0.0015 0.4956 0.9676; 0.1646 0.7601 0.9692; 0.1606 0.7595 0.4932; 0.4994 0.2532 0.9581; 0.3376 0.6714 0.2248; 0.3302 0.4895 0.4782; 0.8308 0.4070 0.2314; 0.6726 0.6655 0.2182", "O": "0.9969 0.0026 0.2160; 0.1611 0.2324 0.2190; 0.9931 0.1661 0.4651; 0.1502 0.4180 0.4606; 0.9974 0.0028 0.7055; 0.1455 0.2544 0.7005; 0.0018 0.1726 0.9567; 0.1740 0.4137 0.9629; 0.9845 0.5116 0.2001; 0.1591 0.7499 0.2098; 0.9954 0.6609 0.4687; 0.1496 0.9206 0.4480; 0.9922 0.4982 0.7274; 0.1461 0.7600 0.7205; 0.0059 0.6630 0.9546; 0.1522 0.9249 0.9716; 0.3373 0.0037 0.2163; 0.5058 0.2491 0.1995; 0.3378 0.1984 0.4521; 0.5146 0.4175 0.4617; 0.3346 0.9746 0.7102; 0.5200 0.2429 0.7227; 0.3260 0.1836 0.9672; 0.4964 0.4263 0.9683; 0.3498 0.4997 0.2280; 0.5052 0.7529 0.2075; 0.3338 0.6717 0.4590; 0.5169 0.9049 0.4468; 0.3125 0.4952 0.6991; 0.5252 0.7490 0.7184; 0.3308 0.6605 0.9834; 0.4981 0.8982 0.9713; 0.6676 0.0013 0.2222; 0.8330 0.2392 0.2135; 0.6653 0.1669 0.4600; 0.8334 0.4146 0.4616; 0.6684 0.9953 0.7020; 0.8321 0.2472 0.7114; 0.6737 0.1768 0.9626; 0.8286 0.4073 0.9707; 0.6635 0.4927 0.2049; 0.8393 0.7558 0.2210; 0.6720 0.6604 0.4511; 0.8330 0.9166 0.4537; 0.6918 0.5092 0.7224; 0.8336 0.7559 0.7040; 0.6596 0.6539 0.9769; 0.8478 0.9295 0.9652"}}, "notes_on_the_results": {"doubts": ["In r²SCAN, PBEsol and LDA no saddle was found near the free path's top, so it has no value there."]}, "run_times": ["one route's r²SCAN+rVV10 relaxations and elastic bands in our DFT code, with starts and steps from PET-MAD (96 atoms): 712 s on 8 vCPUs (AMD EPYC 9755).", "a search for paths with PET-MAD, and its r²SCAN+rVV10 saddles in our DFT code, 2 runs (96 atoms): 2,093 to 6,477 s each on 16 vCPUs (AMD EPYC 9755, Intel Xeon 6975P-C).", "r²SCAN+rVV10 single points in our DFT code, with a search for lower electronic states and Bader charges (96 atoms): 948 s on 8 vCPUs (AMD EPYC 9755).", "the phases, bands and saddle relaxed again in r²SCAN, in our DFT code, with steps from PET-MAD (96 atoms): 790 s on 8 vCPUs (AMD EPYC 9755).", "r²SCAN single points in our DFT code, with a search for lower electronic states (96 atoms): 298 s on 8 vCPUs (AMD EPYC 9755).", "the phases, bands and saddle relaxed again in PBEsol, in our DFT code, with steps from PET-MAD (96 atoms): 790 s on 8 vCPUs (AMD EPYC 9755).", "PBEsol single points in our DFT code, with a search for lower electronic states (96 atoms): 479 s on 8 vCPUs (AMD EPYC 9755).", "the phases, bands and saddle relaxed again in LDA, in our DFT code, with steps from PET-MAD (96 atoms): 767 s on 8 vCPUs (AMD EPYC 9755).", "LDA single points in our DFT code, with a search for lower electronic states (96 atoms): 623 s on 8 vCPUs (AMD EPYC 9755).", "HSE06 single points in our DFT code, with a search for lower electronic states (96 atoms): 138 s on one H100.", "r²SCAN+rVV10 single points in our DFT code, with a search for lower electronic states and Berry phases (96 atoms): 243 s on 8 vCPUs (AMD EPYC 9755).", "r²SCAN single points in our DFT code, with a search for lower electronic states and Berry phases (96 atoms): 267 s on 8 vCPUs (AMD EPYC 9755).", "PBEsol single points in our DFT code, with a search for lower electronic states and Berry phases (96 atoms): 222 s on 8 vCPUs (AMD EPYC 9755).", "LDA single points in our DFT code, with a search for lower electronic states and Berry phases (96 atoms): 202 s on 8 vCPUs (AMD EPYC 9755)."]}